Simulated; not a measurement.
{"formula": "C2H7N5O4", "space_group": "P2_1/c", "property": "effective masses", "method": {"name": "r²SCAN+rVV10 without spin–orbit coupling or phonons, as the bare bands' conductivity masses, averaged over each edge's carriers at 300 K", "program": "The DFT code and BoltzTraP2 26.3.1"}, "notes": ["A carrier's mass is the harmonic mean over directions.", "The distance to the next band is the least at one k-point, among the states within 0.1 eV of the edge.", "A density-of-states mass gives the effective density of states at 300 K, and can lie under the conductivity mass where a band isn't parabolic.", "Values are capped at 50 mₑ. A heavier mass is only rough, and the interpolation's noise can make it far too light.", "Coordinates of k are in the reciprocal axes of the conventional cell.", "The remaining notes are on the crystal's structure and ground state.", "In a crystal of molecules, the gap in r²SCAN+rVV10 was typically 35 to 45% narrower than by G₀W₀ in our tests."], "caution": "Some of these results are doubtful; see the notes after them.", "values": {"electron_mass_mₑ": 33, "electron_masses_by_direction_mₑ": {"at 9° from the normal to the ab plane": 17, "at 9° from a": 34, "along b": "over 50"}, "electron_density_of_states_mass_mₑ": 17, "effective_density_of_conduction_states_at_300_K_per_cm3": 1.8e+21, "conduction_bottom_at": "zone-boundary point k = (0.5, 0, −0.5)", "distance_to_the_next_conduction_band_eV": 0.0, "hole_mass_mₑ": 13, "hole_masses_by_direction_mₑ": {"along a": 5.3, "normal to the ab plane": 38, "along b": "over 50"}, "hole_density_of_states_mass_mₑ": 12, "effective_density_of_valence_states_at_300_K_per_cm3": 1.1e+21, "valence_top_at": "near k = (0.06, 0.03, 0.13)", "distance_to_the_next_valence_band_eV": 0.0}, "structure": {"cell": {"a": 3.397, "b": 17.121, "c": 10.598, "beta": 91.15}, "sites": [["C", "4e", 0.0202, 0.196, 0.0187], ["C", "4e", 0.3423, 0.0028, 0.6501], ["H", "4e", 0.0667, 0.5842, 0.5374], ["H", "4e", 0.1522, 0.199, 0.6023], ["H", "4e", 0.1988, 0.7155, 0.0881], ["H", "4e", 0.1858, 0.0949, 0.1073], ["H", "4e", 0.2571, 0.6903, 0.6518], ["H", "4e", 0.1875, 0.0337, 0.5759], ["H", "4e", 0.2724, 0.2191, 0.1897], ["O", "4e", 0.2062, 0.6066, 0.0451], ["O", "4e", 0.3222, 0.5176, 0.6607], ["O", "4e", 0.4356, 0.1188, 0.7393], ["O", "4e", 0.4753, 0.1185, 0.2752], ["N", "4e", 0.0581, 0.1192, 0.0295], ["N", "4e", 0.1307, 0.7267, 0.587], ["N", "4e", 0.1353, 0.2426, 0.1135], ["N", "4e", 0.3632, 0.5766, 0.1428], ["N", "4e", 0.5074, 0.5463, 0.7524]], "relaxed_in": "r²SCAN+rVV10", "starting_structure": "a measured one from the Crystallography Open Database"}, "ground_state": {"method": "r²SCAN+rVV10", "program": "dft", "energy_above_hull_meV_per_atom": 412, "magnetic_order": "none"}, "notes_on_the_results": {"notes": ["Electrons, whose edge lies at the zone-boundary point k = (0.5, 0, −0.5): 16.9 mₑ at 9° from the normal to the ab plane, 34.2 at 9° from a and 390 along b, with a harmonic mean of 32.9. Their density-of-states mass, with all bands and valleys, is 17.2 mₑ. Two bands meet at the edge, to within 5 meV.", "Holes, whose edge lies at a point near k = (0.06, 0.03, 0.13): 5.33 mₑ along a, 37.8 normal to the ab plane and 70 along b, with a harmonic mean of 13.1. Their density-of-states mass, with all bands and valleys, is 12.4 mₑ. At the edge's own wavevector, the next band lies 0.02 eV lower. Among the states within 0.1 eV of the edge, that vertical distance falls to zero.", "HSE06 puts the valence top at Γ, so the holes' masses may differ from these."], "on_the_method": {"known_error": "We have no test on crystals of molecules or on bands as narrow as its electrons' and holes', whose masses depend strongly on the functional, and whose real carriers often hop as small polarons."}}, "run_times": {"this_property": ["r²SCAN+rVV10 single point with band energies, 5 runs (72 atoms, 16 k-points): from 23 s (bands at 1 k-point) to 2.4 min (bands at 320 k-points) on 16 vCPUs (Intel Xeon), summing to 5.8 min.", "BoltzTraP2, band interpolation and Boltzmann transport (72 atoms, 14 bands, 171 irreducible k-points): 5 s on 4 vCPUs (AMD EPYC).", "Together these used 93 vCPU-minutes."]}}